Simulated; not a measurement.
{"formula": "AuGa2Te4", "space_group": "P-42m", "property": "electric field gradients and quadrupole couplings", "method": {"name": "r²SCAN+rVV10", "program": "dft", "known_error": "These runs use's own PAW data, which differ from the ground state's."}, "notes": ["The gradients are for atoms at rest. Vzz is the tensor's principal value of largest size. A coupling is the size of eQVzz/h, for the isotope's tabulated quadrupole moment Q (Stone, IAEA, INDC(NDS)-0833, 2021).", "Spin–orbit coupling is left out, which can move the gradients at and beside Au and Te. In our tests it moved some heavy elements' by next to nothing, and Bi's in Bi₂Se₃ by over half."], "caution": "Some of these results are doubtful; see the notes after them.", "values": {"sites": {"Au": {"Vzz_1e21_V_per_m2": -8.13, "asymmetry": 0.0, "Vzz_axis": "along c", "isotope": "197Au", "quadrupole_coupling_size_MHz": 108, "highest_NQR_line_MHz": 53.8}, "Ga": {"Vzz_1e21_V_per_m2": 1.4, "asymmetry": 0.21, "isotope": "69Ga", "quadrupole_coupling_size_MHz": 5.78, "highest_NQR_line_MHz": 2.91}, "Te": {"Vzz_1e21_V_per_m2": -16.3, "asymmetry": 0.58}}}, "structure": {"cell": {"a": 5.74, "c": 6.449}, "sites": [["Au", "1a", 0, 0, 0], ["Ga", "2f", 0.5, 0, 0.5], ["Te", "4n", 0.2717, 0.2717, 0.243]], "relaxed_in": "r²SCAN+rVV10", "starting_structure": "a calculated one from the Alexandria database"}, "ground_state": {"method": "r²SCAN+rVV10", "program": "dft", "energy_above_hull_meV_per_atom": 50, "magnetic_order": "none"}, "notes_on_the_results": {"notes": ["By Löwdin's projections in the DFT code, Au's d orbitals hold 9.73 electrons, and dxy + dx²−y² − (dxz + dyz)/2 − dz² is +0.03, with z along the axis of Vzz. These counts move charge from anions to cations, so they compare only between sites with like neighbours, and to about 0.03 electron. A positive imbalance makes Vzz more positive, but uneven p orbitals, which aren't counted, often outweigh it.", "The gradient at Au is less sure than the known error says. Those of linear gold(I) were 11 to 38% too small, and those of square-planar gold(III) up to 1.9 mm/s off, most of all where the measured one is near zero.", "At Ga and Te, a coarser mesh of k-points may change the gradient by up to a quarter, or by 0.04 × 10²¹ V/m² where it is small."]}, "run_times": {"this_property": ["r²SCAN+rVV10 single point with electric field gradients (7 atoms, 1,764 k-points): 2.1 min on 4 vCPUs (Intel Xeon).", "r²SCAN+rVV10 single point with electric field gradients on a coarser k-mesh as a check (7 atoms, 864 k-points): 62 s on 4 vCPUs (Intel Xeon).", "r²SCAN+rVV10 single point (7 atoms, 400 k-points): 40 s on 4 vCPUs (Intel Xeon).", "Together these used 15 vCPU-minutes."]}}